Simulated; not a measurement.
{"formula": "RhGa3", "space_group": "P4_2/mnm", "property": "relaxed structure and ground state", "method": {"name": "PBE0", "program": "dft", "in_general": "The crystal is relaxed with density functional theory in a plane-wave PAW code, using PBE0, a hybrid functional with a quarter of exact exchange, with spin. DFT starts from a learned potential's guess (PET-MAD or PET-OMat) where that lies near the starting structure, and from the starting structure too where the guess goes far. A few collinear magnetic orders are tried wherever a moment survives, and the relaxation keeps the starting symmetry unless such an order lowers it. All this is at 0 K, for perfectly ordered crystals, without zero-point energy, spin–orbit coupling, a Hubbard U or long-range dispersion forces. Here r²SCAN relaxes each crystal first and searches its magnetic orders. PBE0 then relaxes it again on a coarser k-mesh, and its energy is corrected to the usual mesh by the change that r²SCAN shows between the two. In HSE06, where we tested it, that leaves an error of about 2 meV per atom in an insulator, and up to 20 in a metal. Where both functionals give a crystal no moments and a gap of over 0.15 eV, and r²SCAN shows that the coarser mesh displaces its structure, that is corrected in the same way."}, "notes": ["PBE0 began from r²SCAN's result, and ran on a coarser k-mesh. Its energy is corrected to the usual mesh by the change that r²SCAN shows between the two, which in a metal leaves it uncertain by 5 to 20 meV per atom."], "structure": {"cell": {"a": 6.481, "c": 6.558}, "sites": [["Rh", "4f", 0.1586, 0.1586, 0], ["Ga", "4c", 0, 0.5, 0], ["Ga", "8j", 0.3566, 0.3566, 0.2479]], "relaxed_in": "PBE0", "starting_structure": "a calculated one from the Materials Project", "before_relaxation": {"space_group": "P4_2/mnm", "cell": {"a": 6.484, "c": 6.594}, "sites": [["Rh", "4f", 0.1601, 0.1601, 0], ["Ga", "4c", 0, 0.5, 0], ["Ga", "8j", 0.3571, 0.3571, 0.2493]]}}, "values": {"volume_Å3_per_atom": 17.21, "density_g_per_cm3": 7.53, "formation_energy_eV_per_atom": -0.604, "band_gap_eV": 0.0, "magnetic_order": "none"}, "notes_on_the_results": {"notes": ["Relaxed RhGa₃: space group P4_2/mnm, 16 atoms in the primitive cell, 17.21 Å³ per atom, 7.53 g/cm³", "Neighbours: Rh has 8 Ga (4 at 2.44 and 4 at 2.56 Å) and 1 Rh at 2.91 Å. Ga1 has 2 Rh at 2.44 Å (180° apart) and 8 Ga (4 at 2.97 and 4 at 2.99 Å). Ga2 has 3 Rh (1 at 2.44 and 2 at 2.56 Å) and 5 Ga (1 at 2.63, 2 at 2.97 and 2 at 2.99 Å).", "Formation energy: −0.604 eV per atom, from fcc Rh (space group Fm-3m) and α-Ga (space group Cmce).", "Magnetism: no moments. No lower state with moments came from a search in r²SCAN, or from a start with high spins in PBE0.", "r²SCAN had relaxed the crystal to 17.28 Å³ per atom.", "Band gap (PBE0): none, so it is a metal."]}, "run_times": {"this_calculation": ["r²SCAN single point, 6 runs (16 atoms): from 8 s (54 k-points) to 70 s (320 k-points) on 4 vCPUs, summing to 2.9 min.", "r²SCAN relaxation (16 atoms, 128 k-points, 7 steps): 16 s on 16 vCPUs (AMD EPYC).", "PBE0 single point (16 atoms, 54 k-points): 2.0 min on 16 vCPUs (Intel Xeon).", "PBE0 single point, 2 runs (16 atoms, 54 k-points, spin-polarised): 3.0 to 4.7 min each on 32 vCPUs.", "PBE0 relaxation (16 atoms, 54 k-points, 4 steps): 4.2 min on 16 vCPUs (AMD EPYC).", "Together these used 6.0 vCPU-hours."]}}